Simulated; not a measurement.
{"formula": "Ba3Ni2Zn", "space_group": "Pnma", "property": "relaxed structure and formation energy", "method": {"name": "r²SCAN", "program": "dft", "known_error": "On alloys and other crystals with few anions or none in our tests, it missed measured formation enthalpies by 0.05 eV per atom and volumes by 1.5% on average. Its competing phases and elements may have used any of our builds. Put on one zero, their energies agreed within 0.13 meV per atom in nine of ten, but about one magnetic run in fifty ended in another state."}, "notes": ["A learned potential took the relaxation's first steps, and DFT finished it. No distortion of lower symmetry was looked for, except any that an order of spins or orbitals brings, so the crystal may be unstable against one.", "The hull is built from a list of measured and predicted phases of these elements, in the same method. Most of those were relaxed by a learned potential and then loosely by DFT, which in a few left the potential's cell as it was.", "In our tests the cohesive energies of 22 transition metals missed by 0.4 eV per atom on average, and a compound carries its elements' errors in proportion.", "The states at the Fermi level are averaged over about 0.1 eV.", "A label such as Ba1 counts that element's sites, in the structure's order.", "The formation energy is relative to bcc Ba, ferromagnetic fcc Ni and hcp Zn.", "Our list of phases has no other structure of this formula, so none was compared."], "values": {"formation_energy_eV_per_atom": 0.034, "energy_above_hull_meV_per_atom": 129, "cohesive_energy_eV_per_atom": 2.78, "band_gap_eV": 0.0, "states_at_fermi_level_per_eV_per_atom": 0.57, "unenhanced_sommerfeld_coefficient_mJ_per_K2_per_mol_of_atoms": 1.33, "density_g_per_cm3": 5.33, "volume_Å3_per_atom": 30.87, "magnetic_order": "none", "dimensions_of_bonding": 3, "is_polar": false, "nearest_neighbours_Å": {"Ni–Zn": 2.44, "Ba–Ni": 3.05, "Ba–Zn": 3.3}, "neighbours": {"Ba1": "1 Zn at 3.32 Å, 5 Ni (2 at 3.44, 2 at 3.56 and 1 at 3.61 Å) and 5 Ba (1 at 3.92, 2 at 4.08 and 2 at 4.18 Å)", "Ba2": "4 Ni (2 at 3.07, 1 at 3.17 and 1 at 3.54 Å), 2 Zn at 3.30 Å and 5 Ba (1 at 4.04, 2 at 4.08 and 2 at 4.11 Å)", "Ba3": "5 Ni (1 at 3.05, 2 at 3.32 and 2 at 3.64 Å), 3 Zn (2 at 3.34 and 1 at 3.40 Å) and 6 Ba at 3.92 to 4.11 Å", "Ni1": "1 Zn at 2.47 Å and 7 Ba at 3.07 to 3.61 Å", "Ni2": "2 Zn at 2.44 Å (133° apart) and 7 Ba at 3.05 to 3.64 Å", "Zn": "3 Ni (2 at 2.44 and 1 at 2.47 Å) and 6 Ba at 3.30 to 3.40 Å"}, "energy_above_that_mixture_meV_per_atom": 129}, "structure": {"cell": {"a": 12.551, "b": 4.468, "c": 13.21}, "sites": [["Ba", "4c", 0.0726, 0.25, 0.1148], ["Ba", "4c", 0.1854, 0.25, 0.8026], ["Ba", "4c", 0.3772, 0.25, 0.0479], ["Ni", "4c", 0.2962, 0.25, 0.461], ["Ni", "4c", 0.4373, 0.25, 0.8242], ["Zn", "4c", 0.1303, 0.25, 0.3599]], "relaxed_in": "r²SCAN", "before_relaxation": {"source": "a guess, made by putting other elements into a known structure and scaling its cell", "space_group": "Pnma", "cell": {"a": 12.614, "b": 4.536, "c": 13.152}, "sites": [["Ba", "4c", 0.0656, 0.25, 0.117], ["Ba", "4c", 0.1911, 0.25, 0.8051], ["Ba", "4c", 0.3768, 0.25, 0.055], ["Ni", "4c", 0.3069, 0.25, 0.4745], ["Ni", "4c", 0.4551, 0.25, 0.8224], ["Zn", "4c", 0.1302, 0.25, 0.3659]]}}, "notes_on_the_results": {"notes": ["No lower state came from starting with parallel spins."]}, "run_times": {"relaxation_and_ground_state": ["The learned potential PET-OMat, first guess at the structure, which DFT may not use (24 atoms): 8 s on 4 vCPUs (Intel Xeon).", "r²SCAN single point (24 atoms, 12 k-points, spin-polarised): 2.3 min on 4 vCPUs (Intel Xeon).", "r²SCAN single point, 4 runs (24 atoms): from 12 s (126 k-points) to 39 s (60 k-points, spin-polarised, light settings) on 16 vCPUs, summing to 1.9 min.", "r²SCAN relaxation (24 atoms, 48 k-points, 6 steps): 47 s on 16 vCPUs (Intel Xeon).", "r²SCAN single point with band energies (24 atoms, 84 k-points, bands at 81 k-points): 85 s on 16 vCPUs (Intel Xeon).", "Together these used 75 vCPU-minutes."]}}